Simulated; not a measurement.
{"property": "how strain changes a hop's barrier", "host": "rutile GeO2", "formula": "GeO2", "defect": "an interstitial F", "symbol": "F_i", "method": "Plane-wave PAW DFT, in a supercell of 144 sites with one k-point away from Γ, Gaussian smearing of 0.01 eV and no symmetry, at 0 K and without vibrations, dispersion or spin–orbit coupling. The starts are the lowest form and the highest saddle of the lowest path for long-range travel that a search with elastic bands had found in r²SCAN, without strain and with an older build. r²SCAN relaxed the atoms to 0.005 eV/Å without strain, and to 0.01 at each strain of the series. The saddle, to twice those forces, came from a minimum-mode search that tested its curvature and order once but not its ends, and was mostly followed by relaxations across that mode and our own Newton steps along it. HSE06 and PBEsol each moved the atoms again, without strain. Each method has its own lattice and elastic constants, and its cutoff's middle is 570 eV in r²SCAN, 510 eV in HSE06 and 510 eV in PBEsol. Each relaxed cell was searched for lower electronic states. A strained one starts from the unstrained structure and magnetic order, so another form may come lower under strain. Dipoles come from the stress less the perfect supercell's, averaged over the defect's own symmetry. Charged formation energies have Kumagai and Oba's correction, with r²SCAN's static permittivity and its slope in the strain. Their dipoles take the band edge's own slope, in place of the program's estimated offset. A barrier is a plain difference of energies.", "known_error": "This kind missed its check against measurements. The main methods missed five measured migration volumes, all small, by 93% of their mean size on average. Only one was in a host with a gap, germanium, where r²SCAN has the right sign but over twice the size. No saddle's anisotropy was checked. A migration volume can depend on the supercell's size, mostly in oxides and Ge. In r²SCAN a larger supercell changed 13 of 77 migration volumes by over 10% and 0.5 Å³, with a median of 19% among those. Ten of them were among the 32 in oxides, and two among the five in Ge.", "definitions": "Strain and stress are positive in tension. The conventional cell's a lies along x and its b in the plane of x and y, and tensors are listed as xx, yy, zz, yz, xz and xy. The elastic dipole is minus the formation energy's slope in the strain, with the atoms' chemical potentials fixed. The relaxation volume is that energy's slope in the pressure, where 1 Å³ is 6.24 meV/GPa. It's the crystal's change of volume at a fixed number of sites. An atom's listed neighbours are only its nearest, and may leave out bonds that are over about a tenth longer. A charged defect's values depend on where its electrons go, and have the Fermi level tied to the valence band's top unless they name the conduction band. Where a strain splits either edge, dipoles and slopes take its mean. The barrier is the saddle's energy over the lowest form's, which needn't lie beside it, and leaves out the defect's formation. The migration dipole is the saddle's less the mean over the lowest form's orientations, and a positive migration volume means that pressure raises the barrier. Under biaxial strain the crystal is a film on the named plane with a free face, and under uniaxial stress a bar along the named direction with free sides, both by linear elasticity. Slopes are for the printed orientation under each equivalent plane or direction. The series takes at each sign the one that lowers the energy most, as if the defect could turn, and does so for the form and the saddle separately, so it gives the easiest copy of this hop, which needn't be enough for long-range travel. The barrier's slopes hold only while a strain splits the lowest form's orientations by less than kT.", "notes": ["Another saddle on the path lay within 0.15 eV of this one, and could become the highest under strain.", "This charge needn't be the stable one at a given Fermi level.", "Without strain, one such path runs only along one line, or any equivalent one, and the search found none as low that spreads further."], "host_crystal": {"space_group": "P4_2/mnm", "a_b_c_Å": {"r²SCAN": [4.412, 4.412, 2.87], "HSE06": [4.408, 4.408, 2.861], "PBEsol": [4.428, 4.428, 2.884]}, "volume_per_atom_Å3": {"r²SCAN": 9.31, "HSE06": 9.27, "PBEsol": 9.42}, "bulk_modulus_GPa": {"r²SCAN": 241, "HSE06": 244, "PBEsol": 220}, "elastic_constants_in_r²SCAN_GPa": {"C11": 324, "C12": 181, "C13": 177, "C33": 581, "C44": 157, "C66": 259}, "band_gap_eV": {"r²SCAN": 2.5, "HSE06": 3.85, "PBEsol": 1.58}, "gap_under_pressure_meV_per_GPa": {"r²SCAN": 51.4, "HSE06": 52.8, "PBEsol": 51.4}}, "lowest_form": {"charge": -1, "net_spin_μB": 0, "structure_in_r²SCAN": {"point_group_within_0.1_Å": "1", "in_words": "One F lies between the sites, with 1 Ge at 1.89 Å, 4 O at 2.10 to 2.25 Å and 1 Ge at 2.25 Å. One O has 3 Ge at 1.82 to 2.02 Å and 1 F at 2.10 Å, and lies 0.57 Å from a site of O, which in the perfect crystal has 3 neighbours at a mean 1.89 Å. The host's other largest moves are O by 0.46 Å and O by 0.37 Å.", "nearest_atoms_Å": ["O 0.58 0.71 -0.51", "F -0.58 -0.71 0.51", "Ge -0.61 1.25 -1.79", "Ge -0.64 1.09 1.06", "Ge 1.50 -0.96 -0.32", "O -2.41 0.09 1.19", "O 0.94 -2.12 1.15", "O -1.65 -2.50 -0.34"]}, "Bader_charges_and_volumes_in_r²SCAN": "F -0.80 e and 8.5 Å³; O -1.26 e and 9.8 Å³; the perfect host's Ge +2.61 e and 5.9 Å³; the perfect host's O -1.31 e and 11.0 Å³", "elastic_dipole_eV": {"r²SCAN": [13.5, 10.1, 9.0, -2.4, -2.8, 1.0], "HSE06": [14.1, 9.6, 8.9, -2.1, -3.1, 1.1], "PBEsol": [11.0, 9.6, 8.1, -2.5, -1.8, 0.8]}, "relaxation_volume_Å3": {"r²SCAN": 7.6, "HSE06": 7.5, "PBEsol": 7.3}, "relaxation_volume_with_the_Fermi_level_at_the_conduction_band_Å3": {"r²SCAN": -0.7, "HSE06": -1.0, "PBEsol": -1.0}}, "saddle": {"charge": -1, "net_spin_μB": 0, "structure_in_r²SCAN": {"point_group_within_0.1_Å": "m", "in_words": "One F lies between the sites, with 1 Ge at 1.80 Å and 2 O at 2.09 to 2.13 Å. One O has 2 Ge at 1.83 Å, 1 F at 2.09 Å and 1 Ge at 2.16 Å, and lies 0.57 Å from a site of O, which in the perfect crystal has 3 neighbours at a mean 1.89 Å. The host's other largest moves are O by 0.40 Å, O by 0.31 Å and O by 0.31 Å.", "nearest_atoms_Å": ["O 0.97 -0.39 0.00", "F -0.97 0.39 0.00", "Ge -0.94 -1.41 0.00", "Ge 1.39 0.69 -1.41", "Ge 1.39 0.69 1.41", "O -2.52 1.85 0.00", "O -1.96 -0.80 -1.57", "O -1.96 -0.80 1.57"]}, "Bader_charges_and_volumes_in_r²SCAN": "F -0.79 e and 8.6 Å³; O -1.24 e and 9.8 Å³", "elastic_dipole_eV": {"r²SCAN": [17.8, 9.9, 11.2, 0.0, 0.0, 0.6], "HSE06": [19.0, 9.9, 11.4, 0.0, 0.0, 1.7], "PBEsol": [15.0, 9.0, 10.0, 0.0, 0.0, 0.0]}, "relaxation_volume_Å3": {"r²SCAN": 8.9, "HSE06": 9.2, "PBEsol": 8.5}, "relaxation_volume_with_the_Fermi_level_at_the_conduction_band_Å3": {"r²SCAN": 0.7, "HSE06": 0.7, "PBEsol": 0.2}}, "hop": {"largest_moves_between_its_ends": "F by (0.0, 0.0, -1.2) Å", "barrier_eV": {"r²SCAN": 0.1, "HSE06": 0.07, "PBEsol": 0.12}, "migration_dipole_eV": {"r²SCAN": [6.0, -1.9, 2.1, 0.0, 0.0, 0.6], "HSE06": [7.1, -1.9, 2.5, 0.0, 0.0, 1.7], "PBEsol": [4.6, -1.3, 1.9, 0.0, 0.0, 0.0]}, "migration_volume_Å3": {"r²SCAN": 1.4, "HSE06": 1.7, "PBEsol": 1.2}, "slopes_of_the_barrier": {"meV_per_%_of_biaxial_strain": {"(0 0 1)": {"r²SCAN": -28, "HSE06": -37, "PBEsol": -21}}, "meV_per_%_of_strain_under_uniaxial_stress": {"[1 0 0]": {"r²SCAN": -65, "HSE06": -76, "PBEsol": -50}, "[0 1 0]": {"r²SCAN": 51, "HSE06": 55, "PBEsol": 40}}}, "classical_rates_with_an_assumed_prefactor_of_1e13_per_s": {"at_400_°C": "A method's barrier is under 3 kT, so such a rate doesn't apply."}}, "agreement_of_the_methods": "Each of the defect's volumes and slopes has 3 methods. Of the 8 that aren't close to zero, they agree on every sign, and their range is a median 30% of the largest size.", "series_in_r²SCAN": {"hydrostatic_pressure": {"volume_change_%": [-1.5, 0.0, 1.5], "pressure_GPa": [3.79, 0.0, -3.44], "lowest_form": {"mean_distance_from_F_to_its_1_nearest_Ge_Å": [1.906, 1.891, 1.87]}, "saddle": {"mean_distance_from_F_to_its_1_nearest_Ge_Å": [1.811, 1.8, 1.783]}, "barrier_eV": [0.128, 0.099, 0.063]}, "biaxial_strain_on_(0 0 1)": {"strain_%": [-2.0, -1.0, 0.0, 1.0, 2.0], "stress_GPa": [-8.91, -4.21, 0.0, 3.72, 6.98], "volume_change_per_unit_strain": 1.39, "lowest_form": {"mean_distance_from_F_to_its_1_nearest_Ge_Å": [1.91, 1.9, 1.891, 1.876, 1.855]}, "saddle": {"mean_distance_from_F_to_its_1_nearest_Ge_Å": [1.807, 1.807, 1.8, 1.783, 1.777]}, "barrier_eV": [0.144, 0.123, 0.099, 0.062, null], "notes": ["Where the barrier is null for no other reason, the saddle's structure has come level with the lowest form or below it, so the hop has changed."]}, "uniaxial_stress_along_[1 0 0]_unless_another_is_named": {"strain_%": [-1.0, 0.0, 1.0], "stress_GPa": [-2.09, 0.0, 2.06], "volume_change_per_unit_strain": 0.37, "lowest_form": {"direction": ["[0 1 0]", null, "[1 0 0]"], "mean_distance_from_F_to_its_1_nearest_Ge_Å": [1.856, 1.891, 1.851]}, "saddle": {"direction": ["[0 1 0]", null, "[1 0 0]"], "mean_distance_from_F_to_its_1_nearest_Ge_Å": [1.789, 1.8, 1.782]}, "barrier_eV": [0.078, 0.099, 0.061]}}, "run_times": ["r²SCAN relaxation and search for lower states of the perfect supercell, in the DFT code (144 atoms): 155 s on 8 vCPUs (Intel Xeon).", "r²SCAN relaxation and search for lower states, in the DFT code (145 atoms): 124 s on 8 vCPUs (AMD EPYC).", "r²SCAN relaxations and searches for lower states under strain of the perfect supercell, in the DFT code, 4 runs (144 atoms): 183 to 333 s each on 8 vCPUs (AMD EPYC).", "r²SCAN relaxations and searches for lower states under strain, in the DFT code (145 atoms): 926 s on 8 vCPUs (AMD EPYC).", "r²SCAN saddle search and search for lower states, in the DFT code (145 atoms): 651 s on 8 vCPUs (Intel Xeon).", "r²SCAN saddle searches and searches for lower states under strain, in the DFT code (145 atoms): 851 s on 8 vCPUs (AMD EPYC).", "HSE06 relaxation and search for lower states of the perfect supercell, in the DFT code (144 atoms): 21 s on one H200.", "HSE06 relaxation and search for lower states, in the DFT code (145 atoms): 33 s on one H200.", "HSE06 saddle search and search for lower states, in the DFT code (145 atoms): 30 s on one H100.", "PBEsol relaxation and search for lower states of the perfect supercell, in the DFT code (144 atoms): 51 s on 8 vCPUs (AMD EPYC).", "PBEsol relaxation and search for lower states, in the DFT code (145 atoms): 74 s on 8 vCPUs (AMD EPYC).", "PBEsol saddle search and search for lower states, in the DFT code (145 atoms): 81 s on 8 vCPUs (AMD EPYC)."]}